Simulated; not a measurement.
{"formula": "C9H13Ga", "space_group": "P-1", "property": "effective masses", "method": {"name": "r²SCAN+rVV10 without spin–orbit coupling or phonons, as the bare bands' conductivity masses, averaged over each edge's carriers at 300 K", "program": "The DFT code and BoltzTraP2 26.3.1"}, "notes": ["A carrier's mass is the harmonic mean over directions.", "The distance to the next band is the least at one k-point, among the states within 0.1 eV of the edge.", "Values are capped at 50 mₑ. A heavier mass is only rough, and the interpolation's noise can make it far too light.", "Coordinates of k are in the reciprocal axes of the conventional cell.", "The remaining notes are on the crystal's structure and ground state.", "In a crystal of molecules, the gap in r²SCAN+rVV10 was typically 35 to 45% narrower than by G₀W₀ in our tests."], "values": {"electron_mass_mₑ": 3.1, "electron_masses_by_direction_mₑ": {"at 2° from b": 1.2, "at 7° from the normal to the ab plane": 6.4, "normal to the bc plane": "over 50"}, "electron_density_of_states_mass_mₑ": 5.0, "effective_density_of_conduction_states_at_300_K_per_cm3": 2.8e+20, "conduction_bottom_at": "zone-boundary point k = (0, 0, 0.5)", "distance_to_the_next_conduction_band_eV": 0.53, "hole_mass_mₑ": 6.1, "hole_masses_by_direction_mₑ": {"at 9° from a": 3.5, "at 20° from the normal to the ac plane": 5.8, "at 5° from the normal to the ab plane": 26}, "hole_density_of_states_mass_mₑ": 5.7, "effective_density_of_valence_states_at_300_K_per_cm3": 3.4e+20, "valence_top_at": "zone-boundary point k = (0, 0, 0.5)", "distance_to_the_next_valence_band_eV": 0.18}, "structure": {"cell": {"a": 6.798, "b": 6.938, "c": 10.316, "alpha": 72.48, "beta": 76.66, "gamma": 65.72}, "sites": [["Ga", "2i", 0.1025, 0.2658, 0.3594], ["C", "2i", 0.0409, 0.7578, 0.4498], ["C", "2i", 0.0519, 0.257, 0.6529], ["C", "2i", 0.049, 0.7557, 0.2123], ["C", "2i", 0.072, 0.6753, 0.7851], ["C", "2i", 0.2397, 0.7882, 0.4105], ["C", "2i", 0.247, 0.7855, 0.1747], ["C", "2i", 0.3401, 0.8032, 0.2757], ["C", "2i", 0.3568, 0.7972, 0.0304], ["C", "2i", 0.4074, 0.2357, 0.332], ["H", "2i", 0.0259, 0.2585, 0.8649], ["H", "2i", 0.019, 0.352, 0.1132], ["H", "2i", 0.1178, 0.8142, 0.7721], ["H", "2i", 0.207, 0.2791, 0.6276], ["H", "2i", 0.2224, 0.5337, 0.7796], ["H", "2i", 0.281, 0.7472, 0.9706], ["H", "2i", 0.32, 0.7971, 0.4872], ["H", "2i", 0.3478, 0.9629, 0.9788], ["H", "2i", 0.4206, 0.3607, 0.3697], ["H", "2i", 0.4729, 0.2568, 0.224], ["H", "2i", 0.4938, 0.8276, 0.2486], ["H", "2i", 0.5097, 0.0774, 0.3871], ["H", "2i", 0.4706, 0.3066, 0.9725]], "relaxed_in": "r²SCAN+rVV10", "starting_structure": "a measured one from the Crystallography Open Database"}, "ground_state": {"method": "r²SCAN+rVV10", "program": "dft", "energy_above_hull_meV_per_atom": 127, "magnetic_order": "none"}, "notes_on_the_results": {"notes": ["Electrons, whose edge lies at the zone-boundary point k = (0, 0, 0.5): 1.25 mₑ at 2° from b, 6.40 at 7° from the normal to the ab plane and 98 normal to the bc plane, with a harmonic mean of 3.10. Their density-of-states mass, with all bands and valleys, is 4.99 mₑ. At the edge's own wavevector, the next band lies 0.79 eV higher. Among the states within 0.1 eV of the edge, that vertical distance falls to about 0.53 eV.", "The remaining notes are on the crystal's structure and ground state.", "Its volume ends 6% smaller than in the measured structure from which it began. The calculation leaves out thermal and zero-point expansion."], "on_the_method": {"known_error": "We have no test on crystals of molecules or on bands as narrow as its electrons' and holes', whose masses depend strongly on the functional, and whose real carriers often hop as small polarons."}}, "run_times": {"this_property": ["r²SCAN+rVV10 single point with band energies, 5 runs (46 atoms, 24 k-points): from 12 s (bands at 262 k-points) to 34 s (bands at 320 k-points) on 16 vCPUs, summing to 1.9 min.", "BoltzTraP2, band interpolation and Boltzmann transport (46 atoms, 6 bands, 602 irreducible k-points): 7 s on 4 vCPUs (AMD EPYC).", "Together these used 30 vCPU-minutes."]}}